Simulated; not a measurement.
{"formula": "ZnSnO3", "space_group": "R-3", "property": "effective masses", "method": {"name": "r²SCAN without spin–orbit coupling or phonons, as the bare bands' conductivity masses, averaged over each edge's carriers at 300 K", "program": "The DFT code and BoltzTraP2 26.3.1"}, "notes": ["A carrier's mass is the harmonic mean over directions.", "The distance to the next band is the least at one k-point, among the states within 0.1 eV of the edge.", "Coordinates of k are in the reciprocal axes of the conventional cell.", "The remaining notes are on the crystal's structure and ground state.", "A real form can lie above another if it is made at high pressure or temperature. DFT can also misrank two forms, as r²SCAN puts rutile above anatase, and hcp Co above bcc.", "The gap of an oxide of Zn, Cd, In or tetravalent Sn in r²SCAN is often half the real one."], "caution": "Some of these results are doubtful; see the notes after them.", "values": {"electron_mass_mₑ": 0.23, "electron_masses_by_direction_mₑ": {"in the ab plane": 0.23, "along c": 0.24}, "electron_density_of_states_mass_mₑ": 0.23, "effective_density_of_conduction_states_at_300_K_per_cm3": 2.7e+18, "conduction_bottom_at": "Γ", "distance_to_the_next_conduction_band_eV": 3.98, "hole_mass_mₑ": 3.5, "hole_masses_by_direction_mₑ": {"in the ab plane": 4.7, "along c": 2.2}, "hole_density_of_states_mass_mₑ": 12, "effective_density_of_valence_states_at_300_K_per_cm3": 1.1e+21, "valence_top_at": "near k = (0.26, −0.12, 0.35)", "distance_to_the_next_valence_band_eV": 0.0}, "structure": {"cell": {"a": 5.299, "c": 14.06}, "sites": [["Zn", "6c", 0, 0, 0.1352], ["Sn", "6c", 0, 0, 0.3503], ["O", "18f", 0.0074, 0.3061, 0.2519]], "relaxed_in": "r²SCAN", "starting_structure": "a calculated one from the Materials Project"}, "ground_state": {"method": "r²SCAN", "program": "dft", "energy_above_hull_meV_per_atom": 55, "magnetic_order": "none"}, "notes_on_the_results": {"notes": ["The remaining notes are on the crystal's structure and ground state.", "Another structure of this formula, one from the Materials Project in space group R3c, lies 23 meV per atom below the crystal."], "on_the_method": {"known_error": "We have no test on bands as narrow as its holes', whose masses depend strongly on the functional, and whose real carriers often hop as small polarons, while in our tests the electrons' masses of 12 semiconductors were 8% off HSE06's."}}, "run_times": {"this_property": ["r²SCAN single point with band energies, 2 runs (10 atoms, 98 k-points): 3 s (bands at 1 k-point) and 12 s (bands at 78 k-points) on 4 vCPUs (AMD EPYC).", "r²SCAN single point with band energies, 4 runs (10 atoms, 98 k-points): from 4 s (bands at 263 k-points) to 6 s (bands at 320 k-points) on 16 vCPUs, summing to 19 s.", "BoltzTraP2, band interpolation and Boltzmann transport (10 atoms, 5 bands, 597 irreducible k-points): 14 s on 4 vCPUs (Intel Xeon).", "Together these used 7.0 vCPU-minutes."]}}